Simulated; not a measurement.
{"formula": "Li2ZnSnSe4", "space_group": "Pc", "property": "relaxed structure and ground state", "method": {"name": "BEEF-vdW", "program": "VASP 6.6.1", "in_general": "The crystal is relaxed with density functional theory in VASP, a plane-wave PAW code, using BEEF-vdW, a nonlocal van der Waals functional that was trained on molecules, solids and surfaces, with spin. DFT starts from a learned potential's guess (PET-MAD or PET-OMat) where that lies near the starting structure, and from the starting structure too where the guess goes far. A few collinear magnetic orders are tried wherever a moment survives, and the relaxation keeps the starting symmetry unless such an order lowers it. All this is at 0 K, for perfectly ordered crystals, without zero-point energy, spin–orbit coupling or a Hubbard U. VASP gives the energies, forces and stresses, and our own optimiser moves the atoms and the cell, with the stress corrected for the finite cutoff."}, "values": {"volume_Å3_per_atom": 25.87, "density_g_per_cm3": 4.12, "formation_energy_eV_per_atom": -0.841, "band_gap_eV": 1.53, "least_direct_gap_eV": 1.53, "magnetic_order": "none"}, "structure": {"cell": {"a": 6.835, "b": 7.172, "c": 10.857, "beta": 128.95}, "sites": [["Li", "2a", 0, 0.1584, 0], ["Li", "2a", 0.2527, 0.3345, 0.754], ["Zn", "2a", 0.7471, 0.3258, 0.2499], ["Sn", "2a", 0.4993, 0.1722, 0.5019], ["Se", "2a", 0.1175, 0.18, 0.4993], ["Se", "2a", 0.378, 0.3303, 0.2488], ["Se", "2a", 0.6271, 0.1682, 0.0052], ["Se", "2a", 0.8731, 0.3432, 0.7524]], "relaxed_in": "BEEF-vdW", "starting_structure": "a measured one from the Crystallography Open Database", "before_relaxation": {"space_group": "Pc", "cell": {"a": 6.685, "b": 7.03, "c": 10.671, "beta": 128.74}, "sites": [["Li", "2a", 0, 0.159, 0], ["Li", "2a", 0.262, 0.3307, 0.766], ["Zn", "2a", 0.7396, 0.3249, 0.248], ["Sn", "2a", 0.4905, 0.1733, 0.4991], ["Se", "2a", 0.1115, 0.1819, 0.4969], ["Se", "2a", 0.3713, 0.329, 0.2493], ["Se", "2a", 0.6181, 0.165, 0.0036], ["Se", "2a", 0.8616, 0.343, 0.7473]]}}, "measured": ["Measured at an unlisted temperature: a = 6.685 Å, b = 7.030 Å, c = 10.671 Å and β = 128.74° (Zhang et al., Dalton Transactions, 2015; COD 7035178). The relaxed volume is 5.8% larger. In the measured cell, the relaxed fractional coordinates put every atom within 0.11 Å of its measured place."], "notes_on_the_results": {"notes": ["Relaxed Li₂ZnSnSe₄: space group Pc, 16 atoms in the primitive cell, 25.87 Å³ per atom, 4.12 g/cm³", "Neighbours: Li1 and Li2 have 4 Se at 2.55 to 2.61 Å [LiSe₄ tetrahedron, angles 106 to 113°]. Zn has 4 Se (1 at 2.49, 1 at 2.50 and 2 at 2.52 Å) [ZnSe₄ tetrahedron, angles 106 to 113°]. Sn has 4 Se (1 at 2.58 and 3 at 2.59 Å) [SnSe₄ tetrahedron]. Se1, Se2, Se3 and Se4 have 1 Zn at 2.49 to 2.52 Å, 2 Li at 2.55 to 2.61 Å and 1 Sn at 2.58 to 2.59 Å.", "Formation energy: −0.841 eV per atom, from bcc Li (space group Im-3m), hcp Zn (space group P6_3/mmc), grey Sn (space group Fd-3m) and trigonal Se (space group P3_121).", "Magnetism: no moments survive from a start with parallel spins.", "Band gap (BEEF-vdW): 1.53 eV, direct, at Γ."]}, "run_times": {"this_calculation": ["VASP, BEEF-vdW single point, 2 runs (16 atoms): 70 s (12 k-points, spin-polarised, light settings) and 82 s (54 k-points) on 32 vCPUs (AMD EPYC).", "The learned potential PET-OMat, finite-difference Hessian to precondition DFT's relaxation (16 atoms): 10 s on 4 vCPUs (Intel Xeon).", "VASP, BEEF-vdW relaxation (16 atoms, 12 k-points, 5 steps): 2.2 min on 32 vCPUs (AMD EPYC).", "VASP, BEEF-vdW single point with band energies (16 atoms, 24 k-points, bands at 86 k-points): 2.6 min on 32 vCPUs (AMD EPYC).", "Together these used 3.9 vCPU-hours."]}}